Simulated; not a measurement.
{"formula": "Rb2CuMnSe4", "space_group": "Fddd", "property": "effective masses", "method": {"name": "r²SCAN+rVV10 without spin–orbit coupling or phonons, as the bare bands' conductivity masses, averaged over each edge's carriers at 300 K", "program": "The DFT code and BoltzTraP2 26.3.1", "known_error": "We have no test on magnets, whose masses depend strongly on the functional."}, "notes": ["A carrier's mass is the harmonic mean over directions.", "The distance to the next band is the least at one k-point, among the states within 0.1 eV of the edge.", "A density-of-states mass is that of one band with both spins which would hold as many carriers.", "The moments are held in their order, which a real crystal may have lost at 300 K. Another order, even of nearly the same energy, can halve or double a heavy mass.", "Coordinates of k are in the reciprocal axes of the conventional cell.", "The remaining notes are on the crystal's structure and ground state.", "r²SCAN+rVV10 can choose the wrong magnetic order, or give one to a crystal that really has none."], "caution": "Some of these results are doubtful; see the notes after them.", "values": {"electron_mass_mₑ": 0.89, "electron_masses_by_direction_mₑ": {"along c": 0.63, "along b": 1.0, "along a": 1.3}, "electron_density_of_states_mass_mₑ": 1.4, "effective_density_of_conduction_states_at_300_K_per_cm3": 4.1e+19, "conduction_bottom_at": "Γ", "distance_to_the_next_conduction_band_of_its_spin_eV": 0.0, "distance_to_the_conduction_bottom_of_the_other_spin_eV": 1.36, "hole_mass_mₑ": 1.5, "hole_masses_by_direction_mₑ": {"along a": 0.62, "along b": 3.3, "along c": 21}, "hole_density_of_states_mass_mₑ": 3.5, "effective_density_of_valence_states_at_300_K_per_cm3": 1.6e+20, "valence_top_at": "zone-boundary point k = (0.5, 0.5, 0.5)", "distance_to_the_next_valence_band_of_its_spin_eV": 0.0, "distance_to_the_valence_top_of_the_other_spin_eV": 0.17}, "structure": {"origin_choice": 2, "cell": {"a": 5.772, "b": 13.309, "c": 23.503}, "sites": [["Rb", "16g", 0.125, 0.125, 0.4436], ["Cu", "8a", 0.125, 0.125, 0.125], ["Mn", "8b", 0.125, 0.125, 0.625], ["Se", "32h", 0.1099, 0.2784, 0.9308]], "relaxed_in": "r²SCAN+rVV10", "starting_structure": "a calculated one from the Alexandria database"}, "ground_state": {"method": "r²SCAN+rVV10", "program": "dft", "energy_above_hull_meV_per_atom": 59, "magnetic_order": "ferromagnetic", "kind_of_order_is_decided_in_this_method": false}, "notes_on_the_results": {"notes": ["The gap of these bands, 0.15 eV, is well under HSE06's, 0.31, but HSE06 can overstate the gaps of such compounds, so either may be the nearer.", "The real crystal may be a metal, without these band edges.", "The remaining notes are on the crystal's structure and ground state.", "The magnetic order is undecided, since the lowest states are too close to rank with confidence.", "The gap depends on the order: in r²SCAN+rVV10 and on the same k-points, another state, with opposed spins and no net moment, has a gap that is 0.11 eV wider.", "Calculated moments can open a gap as narrow as this crystal's in one that is really a metal, as r²SCAN's do in TaSe₂, though a real gap may also be wider."]}, "run_times": {"this_property": ["r²SCAN+rVV10 single point with band energies, 7 runs (16 atoms, 120 k-points, spin-polarised): from 55 s (bands at 1 k-point) to 1.9 min (bands at 320 k-points) on 16 vCPUs (Intel Xeon), summing to 10 min.", "BoltzTraP2, band interpolation and Boltzmann transport (16 atoms, 16 bands, 659 irreducible k-points): 21 s on 4 vCPUs (AMD EPYC).", "Together these used 2.7 vCPU-hours."]}}